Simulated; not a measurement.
{"formula": "CsCdP3O9", "space_group": "Pnma", "property": "point defect", "of": {"defect": "interstitial Cs"}, "method": {"name": "HSE06 supercell at one k-point, with the atoms held where r²SCAN left them after a search in PBEsol, and corrected for its size", "program": "VASP 6.6.1, with our DFT code for the band gap and the permittivities, and pydefect 0.10.1 for the correction"}, "notes": ["Charges from +1 to −1 were calculated, in a supercell of 112 atoms whose images lie 12.2 Å apart. There, at one mean-value k-point, away from Γ, VASP relaxed six defect structures with PBEsol, and then, with r²SCAN, the best at each charge that the defect held. A relaxation stops, often at its first step in the second functional, once it is predicted to gain under 4 meV more in the first or 8 meV in the second, and that gain is counted. One that runs out of steps may have up to 50 meV left. The size correction (after Kumagai and Oba) uses a static permittivity of 5.2 to 6.8 by axis.", "Only its likeliest places were calculated, so a lower one may have been missed. Only the nearest neighbours are listed, so longer bonds may be left out.", "The remaining notes are on the crystal's structure and ground state.", "The gap in r²SCAN is typically 20 to 30% too narrow, by our tests."], "caution": "Some of these results are doubtful; see the notes after them.", "values": {"host_band_gap_eV": 6.42, "stable_charges": [1, 0], "further_charges_may_be_stable": true, "transition_levels": [{"charges": "+1/0", "above_valence_band_eV": null, "below_conduction_band_eV": null}]}, "structure": {"cell": {"a": 9.622, "b": 7.533, "c": 12.69}, "sites": [["Cs", "4c", 0.1141, 0.25, 0.0838], ["Cd", "4c", 0.4857, 0.25, 0.7212], ["P", "4c", 0.2042, 0.25, 0.5412], ["P", "8d", 0.2479, 0.0517, 0.3506], ["O", "4c", 0.0966, 0.25, 0.6237], ["O", "4c", 0.293, 0.25, 0.3159], ["O", "4c", 0.3553, 0.25, 0.5681], ["O", "8d", 0.121, 0.049, 0.8679], ["O", "8d", 0.1431, 0.5143, 0.2744], ["O", "8d", 0.1735, 0.0852, 0.4624]], "relaxed_in": "r²SCAN", "starting_structure": "a measured one from the Crystallography Open Database"}, "ground_state": {"method": "r²SCAN", "program": "our DFT code", "energy_above_hull_meV_per_atom": 0, "magnetic_order": "none"}, "notes_on_the_results": {"notes": ["VASP then ran HSE06 on two of the defect's structures and on the perfect cell, with the atoms held. Those are the states that were stable in r²SCAN or might become so, and the hybrid hasn't tested any other charge. The valence-band top is the perfect cell's highest level, moved by r²SCAN's step from its k-point to the true top, and the gap of 6.4 eV is HSE06's by our DFT code.", "As the Fermi level rises through the gap, the defect's charge goes from +1 to 0. (+1/0) isn't settled: at a charge of 0, the study in r²SCAN, with self-interaction taken out, traps its electron, and the hybrid binds it less than that study does, and by under 0.6 eV if at all, on a structure from that study. It isn't known whether the defect can turn negative.", "Counting from the valence-band top, the study from r²SCAN's energies, in the same gap, has (+1/0) at 4.77 eV. That study's energy at a charge of 0 isn't plain r²SCAN's, whose self-interaction tends to spread a carrier. The trapped electron's energy is taken from its orbital, as calculated in the same structure without that carrier. Not all of that study's levels are settled.", "At a charge of +1, it has 10 O at 3.00 to 3.58 Å, 3 P at 3.45 to 3.60 Å and 1 Cs at 3.47 Å.", "With self-interaction taken out, the study in r²SCAN traps an electron 1.65 eV from the conduction-band bottom, at a charge of 0. Methods can differ by half an eV or more on such a carrier, even on one structure.", "These further numbers aren't settled. A state at a charge of 0 isn't counted, since a carrier is bound less than in r²SCAN with its self-interaction taken out. If it is counted, then by HSE06's own states, at +1 and 0, (+1/0) lies 0.42 eV below the conduction-band bottom.", "No starting structure put a second electron into the first one's distortion, so a state with two may lie lower than any here, which would deepen its level or add one.", "HSE06 often makes so wide a gap too narrow, by a few tenths of an eV or, in the widest, by over 2 eV, so levels may lie further from one edge or both than is given, and one just inside the true gap may be missed."], "on_the_method": {"known_error": "This sort of defect wasn't checked systematically, but donors' levels deeper than 0.1 eV were 0.3 eV from measured ones on average, and anion vacancies' 0.5 eV."}}, "run_times": {"this_property": ["Our DFT code, r²SCAN single point (56 atoms, 12 k-points): 29 s on 4 vCPUs (AMD EPYC).", "Our DFT code, HSE06 single point with band energies (56 atoms, 8 k-points, bands at 1 k-point): 3.2 min on 32 vCPUs (AMD EPYC).", "Our DFT code, r²SCAN single point with band energies (56 atoms, 24 k-points, bands at 4 k-points): 18 s on 16 vCPUs (AMD EPYC).", "Our DFT code, r²SCAN DFPT Γ-point phonons, permittivity and Born charges with their ground state (56 atoms, 12 k-points, further k-points of its own for the field's response): 4.2 min on 16 vCPUs (AMD EPYC).", "pydefect, finite-size charge corrections, 15 runs: 2 to 7 s each on 4 vCPUs, summing to 53 s.", "Its runs, timed or not, include those on the perfect crystal, and the semilocal search for the defect's structures."]}}